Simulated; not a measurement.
{"formula": "GdVO4", "space_group": "I4_1/amd", "property": "relaxed structure and ground state", "method": {"name": "B3LYP", "program": "dft", "in_general": "The crystal is relaxed with density functional theory in a plane-wave PAW code, using B3LYP, a hybrid functional that was fitted to molecules, with a fifth of exact exchange, with spin. DFT starts from a learned potential's guess (PET-MAD or PET-OMat) where that lies near the starting structure, and from the starting structure too where the guess goes far. A few collinear magnetic orders are tried wherever a moment survives, and the relaxation keeps the starting symmetry unless such an order lowers it. All this is at 0 K, for perfectly ordered crystals, without zero-point energy, spin–orbit coupling, a Hubbard U or long-range dispersion forces. Here r²SCAN relaxes each crystal first and searches its magnetic orders. B3LYP then relaxes it again on a coarser k-mesh, and its energy is corrected to the usual mesh by the change that r²SCAN shows between the two. In HSE06, where we tested it, that leaves an error of about 2 meV per atom in an insulator, and up to 20 in a metal. Where both functionals give a crystal no moments and a gap of over 0.15 eV, and r²SCAN shows that the coarser mesh displaces its structure, that is corrected in the same way."}, "structure": {"origin_choice": 2, "cell": {"a": 7.272, "c": 6.39}, "sites": [["Gd", "4a", 0, 0.75, 0.125], ["V", "4b", 0, 0.25, 0.375], ["O", "16h", 0, 0.0689, 0.2049]], "relaxed_in": "B3LYP", "starting_structure": "a measured one from the Crystallography Open Database", "before_relaxation": {"space_group": "I4_1/amd", "origin_choice": 2, "cell": {"a": 7.19, "c": 6.33}, "sites": [["Gd", "4a", 0, 0.75, 0.125], ["V", "4b", 0, 0.25, 0.375], ["O", "16h", 0, 0.06, 0.225]]}}, "values": {"volume_Å3_per_atom": 14.08, "density_g_per_cm3": 5.35, "band_gap_eV": 4.82, "least_direct_gap_eV": 4.82, "magnetic_order": "antiferromagnetic", "net_spin_moment_μB_per_formula_unit": 0.0, "largest_atomic_spin_moment_μB": 6.89}, "measured": ["Measured at an unlisted temperature: a = 7.190 Å and c = 6.330 Å (Milligan and Vernon, Journal of Physical Chemistry 56, 145, 1952; COD 1527824). The relaxed volume is 3.3% larger. In the measured cell, the relaxed fractional coordinates put every atom within 0.15 Å of its measured place."], "notes_on_the_results": {"notes": ["Relaxed GdVO₄: space group I4_1/amd, 12 atoms in the primitive cell, 14.08 Å³ per atom, 5.35 g/cm³", "Neighbours: Gd has 8 O (4 at 2.37 and 4 at 2.49 Å) [distorted GdO₈ triangular dodecahedron]. V has 4 O at 1.71 Å [VO₄ tetrahedron, angles 101 to 114°]. O has 1 V at 1.71 Å and 2 Gd at 2.37 and 2.49 Å. The shortest Gd–V distance is 3.20 Å, Gd–Gd 3.97 Å and V–V 3.97 Å.", "DFT ends in this structure both from the starting structure and from a learned potential's guess. Those two relaxations were in r²SCAN, from whose result B3LYP went on.", "Formation energy: −3.314 eV per atom, from ferromagnetic hcp Gd (space group P6_3/mmc), bcc V (space group Im-3m) and O₂ molecules.", "Magnetism: undecided, since B3LYP can't rank its best parallel and opposed orders. The results here are for the one that is antiferromagnetic, with no net moment. Spins are opposed in all of the Gd–Gd pairs at 3.97 Å. The spins form alternating (110) layers, 2.6 Å apart. The moments within atomic spheres, whose radii are about 0.4 of each atom's shortest bond and so grow with it, are Gd ±6.89 μB. r²SCAN searched the magnetic orders from six collinear starts, and its best with opposed spins was then relaxed in B3LYP, as were parallel spins. In B3LYP it lies 0.8 meV per Gd below them, which is too little to rank them. The order that can't be ranked against this one has a net moment. In r²SCAN itself, the best order with opposed spins lies 1.3 meV per Gd below parallel spins.", "r²SCAN had relaxed the crystal to 13.75 Å³ per atom.", "Band gap (B3LYP): 4.82 eV, direct, at Γ. On this structure r²SCAN's gap is 3.39 eV, and direct."]}, "run_times": {"this_calculation": ["r²SCAN single point, 14 runs (spin-polarised): from 5 s (12 atoms, 4×4×4 k-mesh) to 24 s (12 atoms, 6×6×6 k-mesh) on 4 vCPUs, summing to 2.9 min.", "r²SCAN relaxation, 2 runs (12 atoms, spin-polarised, 6 steps): 19 s (4×4×4 k-mesh) and 19 s (32 k-points) on 4 vCPUs (Intel Xeon).", "B3LYP single point, 2 runs (12 atoms, 3×3×3 k-mesh, spin-polarised): 19 to 22 s each on 16 vCPUs (AMD EPYC).", "PBEsol+U single point, 2 runs (12 atoms, 3×3×3 k-mesh, spin-polarised): 3 to 9 s each on 4 vCPUs (AMD EPYC).", "B3LYP single point, 2 runs (12 atoms, 3×3×3 k-mesh, spin-polarised): 77 to 95 s each on 16 vCPUs (AMD EPYC).", "B3LYP relaxation, 2 runs (12 atoms, 3×3×3 k-mesh, spin-polarised, 5 steps): 38 to 40 s each on 16 vCPUs (AMD EPYC).", "r²SCAN single point with band energies (12 atoms, 6×6×6 k-mesh, bands at 60 k-points, spin-polarised): 16 s on 16 vCPUs (Intel Xeon).", "r²SCAN single point with band energies, 2 runs (12 atoms, 6×6×6 k-mesh, spin-polarised): 17 s (bands at 9 k-points) and 19 s (bands at 10 k-points) on 4 vCPUs (AMD EPYC).", "B3LYP single point with band energies (12 atoms, 3×3×3 k-mesh, bands at 1 k-point, spin-polarised): 38 s on 16 vCPUs (Intel Xeon).", "Together these used 1.8 vCPU-hours."]}}